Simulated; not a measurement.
{"material": "amorphous SiO₂/largely crystalline HfO₂ with an oxide layer of 75% Ba and 25% Mg", "family": "dipole layers between amorphous silica and largely crystalline hafnia", "design": {"dopant": "Ba", "codopant": "Mg", "share": 25}, "added_cations_1e14_per_cm2": {"Ba": 5.44, "Mg": 1.81}, "method": "Learned potentials made this structure. NEP89 quenched the two films, and PET-MAD relaxed them, and then, with every mass set to 25 u, melted the middle of the stack at 5000 K, held it at 3200 K for 4.5 ps, cooled it to 1400 K in 9 ps and then to 100 K, and relaxed it. r²SCAN at 500 eV (PAW, Γ point, dipole correction) then relaxed it for up to 12 steps, towards 0.12 eV/Å. Atoms tagged 0 stayed where the potentials put them, and those tagged 2 moved as one body. The undoped stacks' and crystalline oxides' values were calculated beforehand in the DFT code, with the same PAW files. A threshold shift is the vacuum step of a blank, which is the same stack with a layer of HfO₂, less this stack's.", "check_against_measurements": "This method missed its check: for six elements, differences between mean shifts were 0.32 V off, where 0.25 was allowed and predicting no change gives 0.44. That supports a large change's direction, and not its size. The other quantities are unchecked. No measured shift was compared for Ba.", "limits": "There is no silicon channel, gate metal or fixed charge, and the layer was put at the interface by hand. The potentials have no explicit long-range electrostatics. PET-MAD's energies favour large dipoles more than r²SCAN's do, so it probably exaggerates differences between layers. The slab's free faces can set its gap. The melt's height is fixed by an assumed volume for each oxide, which the added thickness mostly repeats.", "note": "This is one small glass. Its step scatters from glass to glass by 0.6 to 1.2 V, depending on the layer, so only the mean of many is a prediction. A state's shares are as the DFT code divides it among the atoms, and another division would give other shares.", "zero_of_the_shifts": "The blank only adds HfO₂ to HfO₂, which should shift nothing, yet its vacuum step lies 0.26 ± 0.05 V from that of the stack with no layer, for an unknown cause. So the zero of these shifts is unsure by about that much, and those from the blank were mostly more negative than the measured ones.", "threshold_shift_of_all_cells_V": {"mean": -1.314, "standard_error": 0.082, "cells": 126, "mean_from_the_stack_with_no_layer": -1.048}, "r2SCAN": {"vacuum_step_hafnia_less_silica_eV": 0.313, "slab_gap_eV": 3.277, "highest_filled_state_shares": {"O": 0.9, "Si": 0.01, "Hf": 0.0, "Ba": 0.08, "Mg": 0.02}, "lowest_empty_state_shares": {"O": 0.65, "Si": 0.3, "Hf": 0.0, "Ba": 0.05, "Mg": 0.0}, "threshold_shift_V": -2.135, "largest_force_left_eV_per_angstrom": 0.06, "dopants": {"Ba": {"effective_coordination_number": 5.57, "oxygen_bond_angstrom": 2.716, "share_of_its_oxygens_on_Si": 0.63, "share_of_its_oxygens_on_Hf": 0.4}, "Mg": {"effective_coordination_number": 3.94, "oxygen_bond_angstrom": 1.942, "share_of_its_oxygens_on_Si": 0.5, "share_of_its_oxygens_on_Hf": 0.5}}, "Si_O_Si_bridges": 44, "oxygens_on_one_Si": 9, "O_O_bonds": 0}, "structure_from_the_learned_potentials": {"cell_angstrom": [10.5, 10.5, 29.0], "elements": "O O Si O O O O O O Si Si Si Si O O Si O Si O O O Si Si O O Si O O Si O O O O Si O Si Si O O Si O O O O O O O O Si O O O Si O O O O Si Si Si Si O Si Si O O O O O Si O O Hf O O Hf O Hf Hf O O O Hf Hf O O Hf O Hf O Hf O O O Hf O Hf O O O O O Hf O O O O O O O O O O O O O O O O Hf O O Hf Hf O O O Hf O O Hf Hf O O O Hf O O Hf Hf O Hf Hf Hf Ba Mg Ba O O O O Ba Ba Mg Ba Ba O O O O", "tags": "1100100101001000111011101110101010011110011010010110010101100001001110102121212121212111222222121111122122221112111121111112112222112222122121221111111111111111", "positions_angstrom": [[2.967, 10.418, 11.368], [4.53, 8.308, 9.814], [0.344, 5.976, 6.084], [9.718, 9.804, 5.272], [4.645, 1.767, 10.023], [4.152, 6.838, 7.771], [7.251, 0.693, 5.157], [9.8, 5.208, 10.267], [0.529, 8.757, 7.391], [7.063, 0.216, 11.18], [0.458, 9.596, 8.763], [3.5, 6.407, 6.344], [2.871, 3.919, 11.828], [6.832, 5.11, 6.634], [0.654, 3.058, 7.815], [5.507, 4.121, 6.502], [7.062, 0.052, 9.566], [9.541, 9.015, 11.181], [7.845, 5.823, 8.917], [6.113, 8.684, 7.776], [2.19, 1.95, 9.778], [5.038, 3.34, 9.659], [8.236, 6.291, 10.466], [4.323, 5.068, 5.887], [0.458, 9.524, 11.862], [1.962, 9.145, 11.305], [9.304, 5.521, 15.298], [5.189, 3.599, 8.01], [0.772, 2.062, 9.068], [5.562, 2.706, 5.63], [7.61, 5.378, 11.655], [8.28, 10.356, 7.36], [7.132, 1.674, 11.794], [6.818, 10.139, 8.043], [4.544, 0.043, 5.24], [3.287, 1.404, 10.836], [8.437, 5.906, 16.564], [5.855, 9.708, 11.627], [9.619, 9.322, 9.586], [5.759, 1.071, 5.794], [3.595, 9.379, 7.391], [3.187, 4.894, 13.02], [6.394, 3.668, 10.431], [9.48, 6.137, 7.013], [3.168, 2.353, 12.161], [8.721, 3.647, 7.364], [3.735, 7.748, 5.382], [1.671, 8.942, 9.665], [0.486, 8.895, 5.757], [10.16, 2.491, 10.123], [9.371, 7.397, 11.281], [1.92, 6.02, 6.561], [4.563, 8.34, 8.195], [9.002, 3.414, 12.129], [1.916, 9.595, 5.312], [3.734, 4.217, 10.378], [0.292, 7.362, 5.187], [5.675, 8.166, 11.048], [7.272, 3.67, 11.89], [8.717, 0.44, 5.888], [3.476, 9.358, 5.762], [0.119, 4.393, 5.605], [10.071, 3.192, 6.599], [10.129, 3.836, 11.053], [9.642, 1.796, 5.887], [0.574, 0.648, 8.387], [7.08, 7.599, 10.457], [5.245, 7.27, 12.277], [6.599, 3.684, 13.332], [8.234, 5.179, 7.501], [8.382, 9.907, 11.839], [5.866, 0.78, 7.39], [6.59, 5.905, 22.317], [4.461, 5.732, 17.997], [4.841, 7.019, 22.026], [5.365, 7.244, 16.526], [6.589, 4.532, 23.789], [4.797, 4.506, 19.576], [1.342, 3.242, 23.417], [8.865, 7.456, 17.117], [3.092, 4.533, 23.788], [6.582, 0.45, 20.156], [8.341, 8.492, 23.413], [3.111, 1.774, 18.243], [1.344, 9.747, 21.83], [10.102, 1.859, 16.374], [8.48, 4.273, 19.73], [1.362, 5.653, 18.179], [3.09, 5.905, 22.314], [3.09, 9.782, 23.789], [10.091, 0.659, 22.313], [10.091, 4.535, 23.79], [3.091, 2.092, 23.843], [6.591, 7.342, 23.842], [1.331, 9.656, 19.704], [1.342, 4.496, 21.833], [10.236, 6.927, 18.538], [10.087, 5.696, 20.189], [4.288, 8.349, 17.856], [3.105, 2.296, 16.38], [1.233, 2.946, 18.174], [8.339, 4.497, 21.834], [8.341, 3.241, 23.416], [1.305, 8.2, 18.087], [10.091, 2.094, 23.841], [3.09, 7.341, 23.839], [4.841, 1.77, 22.026], [10.091, 7.345, 23.841], [8.13, 2.606, 18.674], [3.042, 8.394, 20.061], [6.557, 8.524, 15.719], [8.339, 9.746, 21.829], [8.276, 10.484, 17.979], [10.104, 0.414, 20.115], [4.751, 0.425, 18.163], [3.03, 0.409, 20.155], [8.34, 7.021, 22.025], [3.063, 5.699, 20.206], [9.886, 8.41, 19.783], [6.561, 1.452, 17.989], [6.544, 8.435, 19.499], [5.302, 3.01, 18.377], [10.085, 1.713, 18.368], [6.59, 0.656, 22.316], [10.159, 3.147, 20.016], [3.149, 3.212, 19.75], [10.09, 9.785, 23.782], [1.342, 8.492, 23.413], [4.84, 9.743, 21.832], [1.342, 1.773, 22.026], [8.134, 9.548, 19.767], [1.375, 4.232, 19.726], [4.842, 4.494, 21.831], [6.592, 2.092, 23.842], [6.592, 9.783, 23.788], [4.841, 8.489, 23.415], [9.375, 9.678, 14.984], [8.341, 1.773, 22.025], [3.09, 0.656, 22.317], [2.957, 7.017, 18.617], [1.34, 7.022, 22.024], [4.802, 9.535, 19.626], [10.09, 5.907, 22.317], [4.842, 3.241, 23.415], [1.753, 6.232, 9.778], [8.203, 9.232, 16.4], [7.644, 7.188, 13.647], [6.644, 1.721, 16.116], [6.842, 5.779, 16.359], [6.654, 5.185, 20.101], [1.385, 0.425, 18.129], [1.075, 10.137, 15.612], [1.011, 3.968, 15.844], [3.684, 6.773, 13.225], [8.344, 1.498, 14.279], [5.1, 3.714, 15.333], [8.992, 5.171, 17.944], [1.233, 4.089, 11.491], [2.433, 7.776, 11.946], [4.143, 6.75, 15.138]]}, "structure_after_r2SCAN": {"cell_angstrom": [10.5, 10.5, 29.0], "elements": "O O Si O O O O O O Si Si Si Si O O Si O Si O O O Si Si O O Si O O Si O O O O Si O Si Si O O Si O O O O O O O O Si O O O Si O O O O Si Si Si Si O Si Si O O O O O Si O O Hf O O Hf O Hf Hf O O O Hf Hf O O Hf O Hf O Hf O O O Hf O Hf O O O O O Hf O O O O O O O O O O O O O O O O Hf O O Hf Hf O O O Hf O O Hf Hf O O O Hf O O Hf Hf O Hf Hf Hf Ba Mg Ba O O O O Ba Ba Mg Ba Ba O O O O", "tags": "1100100101001000111011101110101010011110011010010110010101100001001110102121212121212111222222121111122122221112111121111112112222112222122121221111111111111111", "positions_angstrom": [[2.952, 10.413, 11.366], [4.503, 8.345, 9.806], [0.344, 5.976, 6.084], [9.718, 9.804, 5.272], [4.617, 1.766, 9.998], [4.152, 6.838, 7.771], [7.251, 0.693, 5.157], [9.758, 5.194, 10.269], [0.529, 8.757, 7.391], [7.039, 0.224, 11.159], [0.458, 9.596, 8.763], [3.5, 6.407, 6.344], [2.823, 3.907, 11.778], [6.832, 5.11, 6.634], [0.654, 3.058, 7.815], [5.507, 4.121, 6.502], [7.05, 0.048, 9.554], [9.515, 9.023, 11.15], [7.839, 5.851, 8.905], [6.113, 8.684, 7.776], [2.147, 1.946, 9.802], [5.009, 3.344, 9.648], [8.189, 6.309, 10.473], [4.323, 5.068, 5.887], [0.43, 9.537, 11.832], [1.933, 9.154, 11.279], [8.866, 5.591, 15.164], [5.189, 3.599, 8.01], [0.742, 2.062, 9.076], [5.562, 2.706, 5.63], [7.558, 5.413, 11.664], [8.28, 10.356, 7.36], [7.081, 1.688, 11.724], [6.818, 10.139, 8.043], [4.544, 0.043, 5.24], [3.273, 1.4, 10.832], [7.958, 5.94, 16.416], [5.839, 9.718, 11.626], [9.608, 9.314, 9.556], [5.759, 1.071, 5.794], [3.595, 9.379, 7.391], [3.141, 4.913, 12.933], [6.359, 3.706, 10.404], [9.48, 6.137, 7.013], [3.154, 2.356, 12.148], [8.721, 3.647, 7.364], [3.735, 7.748, 5.382], [1.675, 8.959, 9.643], [0.486, 8.895, 5.757], [10.102, 2.482, 10.106], [9.347, 7.406, 11.236], [1.92, 6.02, 6.561], [4.563, 8.34, 8.195], [8.928, 3.425, 12.129], [1.916, 9.595, 5.312], [3.677, 4.201, 10.324], [0.292, 7.362, 5.187], [5.629, 8.182, 11.045], [7.199, 3.732, 11.884], [8.717, 0.44, 5.888], [3.476, 9.358, 5.762], [0.119, 4.393, 5.605], [10.071, 3.192, 6.599], [10.062, 3.818, 11.054], [9.642, 1.796, 5.887], [0.574, 0.648, 8.387], [7.034, 7.61, 10.46], [5.159, 7.297, 12.262], [6.44, 3.67, 13.273], [8.234, 5.179, 7.501], [8.365, 9.925, 11.794], [5.866, 0.78, 7.39], [6.062, 5.998, 22.148], [3.97, 5.827, 17.843], [4.313, 7.111, 21.857], [4.925, 7.327, 16.41], [6.06, 4.625, 23.62], [4.281, 4.606, 19.42], [0.814, 3.334, 23.248], [8.357, 7.499, 16.949], [2.564, 4.625, 23.619], [6.057, 0.537, 19.982], [7.813, 8.584, 23.244], [2.608, 1.886, 18.112], [0.815, 9.839, 21.661], [9.62, 1.923, 16.249], [7.959, 4.363, 19.578], [0.862, 5.745, 17.995], [2.561, 5.998, 22.146], [2.562, 9.875, 23.62], [9.563, 0.751, 22.144], [9.562, 4.627, 23.621], [2.563, 2.184, 23.675], [6.063, 7.434, 23.673], [0.812, 9.743, 19.541], [0.814, 4.589, 21.664], [9.734, 7.012, 18.362], [9.57, 5.796, 20.014], [3.802, 8.442, 17.698], [2.6, 2.383, 16.233], [0.724, 3.031, 18.041], [7.811, 4.589, 21.665], [7.813, 3.334, 23.248], [0.794, 8.302, 17.909], [9.563, 2.186, 23.672], [2.562, 7.434, 23.671], [4.313, 1.863, 21.858], [9.563, 7.437, 23.672], [7.6, 2.699, 18.53], [2.52, 8.489, 19.888], [6.108, 8.603, 15.584], [7.811, 9.839, 21.66], [7.78, 10.587, 17.828], [9.582, 0.506, 19.955], [4.228, 0.514, 18.005], [2.508, 0.511, 19.985], [7.812, 7.114, 21.856], [2.542, 5.807, 20.031], [9.364, 8.505, 19.587], [6.035, 1.54, 17.863], [6.032, 8.527, 19.318], [4.771, 3.091, 18.23], [9.563, 1.811, 18.25], [6.062, 0.748, 22.148], [9.637, 3.246, 19.862], [2.63, 3.327, 19.601], [9.562, 9.877, 23.614], [0.814, 8.584, 23.244], [4.312, 9.836, 21.663], [0.814, 1.866, 21.857], [7.616, 9.635, 19.611], [0.854, 4.34, 19.568], [4.314, 4.587, 21.662], [6.063, 2.184, 23.674], [6.063, 9.875, 23.619], [4.313, 8.582, 23.246], [8.943, 9.617, 14.861], [7.812, 1.865, 21.856], [2.562, 0.748, 22.148], [2.456, 7.117, 18.439], [0.812, 7.114, 21.856], [4.28, 9.625, 19.462], [9.562, 5.999, 22.148], [4.314, 3.333, 23.246], [1.67, 6.223, 9.784], [7.74, 9.305, 16.305], [7.565, 7.46, 13.637], [6.117, 1.786, 15.987], [6.368, 5.815, 16.199], [6.137, 5.282, 19.927], [0.87, 0.519, 17.984], [0.657, 10.196, 15.551], [0.532, 4.027, 15.728], [3.558, 6.803, 13.147], [7.921, 1.538, 14.292], [4.683, 3.769, 15.18], [8.516, 5.213, 17.782], [1.18, 4.046, 11.466], [2.353, 7.752, 11.867], [3.678, 6.84, 15.058]]}, "run_times": ["melt and quench of 2 cells with the learned potential PET-MAD, 64 runs (160 atoms): 1,938 to 5,224 s each on 4 vCPUs (AMD EPYC, Intel Xeon).", "r²SCAN relaxation, 127 runs (160 atoms): 118 to 1,087 s each on 16 vCPUs (AMD EPYC, Intel Xeon).", "HSE06 single point, 4 runs (160 atoms): 480 to 941 s each on 16 vCPUs (AMD EPYC, Intel Xeon)."]}